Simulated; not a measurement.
{"formula": "NaIn", "space_group": "Fd-3m", "property": "Seebeck coefficient against doping and temperature", "of": {"carriers": "holes"}, "method": {"name": "Boltzmann equation at a constant relaxation time, on r²SCAN's bands with spin–orbit coupling", "program": "The DFT code and BoltzTraP2 26.3.1", "known_error": "In our tests on six undoped semimetals at 300 K, it had the wrong sign in four, and missed the measured coefficients by 9 to 177 μV/K. In later tests with the DFT code on ScAs and WSi₂, whose bands overlap by over 1 eV, it had the right signs, and missed their small coefficients by up to 7 μV/K. Our only test on a doped crystal whose bands overlap by over 0.1 eV in r²SCAN was Cu₃SbSe₄, which is really a semiconductor, and there it missed measured coefficients by up to 340 μV/K."}, "notes": ["Each mass is that of one parabolic band with as many holes and the same conductivity or Seebeck coefficient. Those are of the holes alone, and count the undoped crystal's own among them.", "While one sign of carrier conducts, the coefficient depends on how the relaxation time changes with energy, and not on its length. The second set of values has scattering in proportion to the density of states, which in doped crystals missed measurements by more, nearly always falling short, and sometimes had the wrong sign. Among undoped semimetals it had the measured sign in CoSi, NbP, NbAs, TaAs and ScAs, but on r²SCAN's bands not in Fe₂VAl.", "Doping only moves the Fermi level in the static crystal's bands, which is crude at 10²¹ per cm³. Phonon drag and polarons are left out, and whether the crystal can be so doped or so heated isn't calculated."], "caution": "Some of these results are doubtful; see the notes after them.", "structure": {"origin_choice": 2, "cell": {"a": 7.322}, "sites": [["Na", "8a", 0.125, 0.125, 0.125], ["In", "8b", 0.375, 0.375, 0.375]], "relaxed_in": "r²SCAN", "starting_structure": "a measured one from the Crystallography Open Database"}, "values": {"net_doping_per_cm3": [1e+18, 1e+19, 1e+20, 1e+21], "seebeck_coefficient_microvolt_per_K": {"300 K": [-13, -13, -12, 7], "600 K": [-24, -24, -22, 11], "900 K": [-33, -32, -29, 12]}, "seebeck_coefficient_with_scattering_by_density_of_states_microvolt_per_K": {"300 K": [10, 10, 13, 2], "600 K": [17, 18, 20, 10], "900 K": [18, 19, 20, 14]}, "conductivity_over_relaxation_time_1e18_per_ohm_m_s": {"300 K": [160, 160, 150, 140], "600 K": [160, 160, 160, 150], "900 K": [170, 170, 170, 160]}, "undoped_seebeck_coefficient_microvolt_per_K": {"300 K": -13, "600 K": -24, "900 K": -33}, "undoped_seebeck_coefficient_with_scattering_by_density_of_states_microvolt_per_K": {"300 K": 10, "600 K": 17, "900 K": 18}, "undoped_conductivity_over_relaxation_time_1e18_per_ohm_m_s": {"300 K": 160, "600 K": 160, "900 K": 170}, "undoped_carriers_of_each_sign_per_cm3": {"300 K": 4.4e+20, "600 K": 4.8e+20, "900 K": 5.4e+20}, "fermi_level_below_the_valence_band_top_eV": {"300 K": [0.55, 0.55, 0.57, 0.77], "600 K": [0.56, 0.56, 0.58, 0.77], "900 K": [0.57, 0.57, 0.59, 0.77]}, "conductivity_mass_in_electron_masses": {"300 K": [0.18, 0.18, 0.18, 0.23], "600 K": [0.19, 0.19, 0.19, 0.23], "900 K": [0.2, 0.2, 0.2, 0.24]}, "seebeck_mass_in_electron_masses": {"300 K": [0.5, 0.5, 0.51, 0.6], "600 K": [0.52, 0.52, 0.52, 0.6], "900 K": [0.53, 0.53, 0.54, 0.61]}, "highest_power_factor_over_relaxation_time_1e10_W_per_m_K2_s": {"300 K": 0.65, "600 K": 1.9, "900 K": 2.3}, "doping_at_that_power_factor_per_cm3": {"300 K": 1e+21, "600 K": 1e+21, "900 K": 1e+21}, "seebeck_coefficient_at_that_power_factor_microvolt_per_K": {"300 K": 7, "600 K": 11, "900 K": 12}, "overlap_of_these_bands_eV": 0.89}, "ground_state": {"method": "r²SCAN", "program": "dft", "energy_above_hull_meV_per_atom": 0, "magnetic_order": "none"}, "notes_on_the_results": {"notes": ["The undoped crystal's own electrons and holes change the coefficient by 10 μV/K or more up to 10²¹ per cm³ at 300 K, up to 10²¹ at 600 K and up to 10²¹ at 900 K, and the second set's often at heavier doping and lower temperature too. Those values, of which some even have their sign reversed, hang on the overlap, and on giving electrons and holes the same relaxation time. r²SCAN can close a real gap. HSE06 gives these bands no gap.", "The bands have an overlap of 0.89 eV, against an overlap of 0.76 eV without spin–orbit coupling. A narrow gap or an overlap can change much with the method, and these results with it.", "Within 0.3 eV of their top, the valence bands have maxima at Γ (one valley).", "BoltzTraP2 interpolated the bands from 603 k-points that symmetry leaves distinct, and misses further points in and around the overlap by about 3 meV.", "If the real crystal has a gap, even HSE06 may leave it too narrow or closed, since the structure was relaxed without one, which can move the bonds that set it.", "The undoped values hang on the overlap, and the coefficient above all on the assumption that electrons and holes have the same relaxation time. At 300, 600 and 900 K the two sets disagree even in its sign, so the bands alone don't settle it.", "The highest power factor is sought among the dopings of 10¹⁷ to 10²¹ per cm³ that give the coefficient the carriers' own sign, and leave the Fermi level within 0.5 eV of the overlap. At 300, 600 and 900 K it is still rising at one of those limits. At 300, 600 and 900 K its coefficient is under 100 μV/K in size, so the carriers' own conduction of heat would leave a poor thermoelectric.", "The remaining notes are on the crystal's structure and ground state.", "Learned potentials relaxed some other structures of this formula and put them higher, and DFT didn't calculate them, so one may still be lower."]}, "run_times": {"this_property": ["r²SCAN+SOC single point with band energies (4 atoms, 8×8×8 k-mesh, bands at 20 k-points): 10 s on 4 vCPUs (AMD EPYC).", "r²SCAN+SOC single point with band energies, 3 runs (4 atoms, 8×8×8 k-mesh): from 8 s (bands at 112 k-points) to 8 s (bands at 251 k-points) on 16 vCPUs (AMD EPYC), summing to 24 s.", "BoltzTraP2, band interpolation and Boltzmann transport (4 atoms, 7 bands, 603 irreducible k-points): 19 s on 4 vCPUs (AMD EPYC).", "BoltzTraP2, band interpolation and search for valleys (4 atoms, 7 bands, 603 irreducible k-points): 16 s on 4 vCPUs (AMD EPYC).", "Together these used 9.4 vCPU-minutes."]}}